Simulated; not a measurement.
{"formula": "Ni2PdTiO6", "space_group": "R3", "property": "electronic permittivity and Born charges", "method": {"name": "HSE06 perturbation theory, with the ions held, on the structure from r²SCAN+U (U = 2.4 eV on Ni and 1.4 eV on Ti), in its magnetic order", "program": "dft", "known_error": "In our tests of HSE06 on 15 magnetic insulators, beside four in which it gave no value or didn't finish, the electronic permittivity was typically 6% from the measured one, and no crystal's mean error was much over 10%, except in two compounds of Eu, whose values were 20 and 51% too high."}, "notes": ["The indices and the reflectance, at normal incidence, hold well below the gap and above the vibrations, and the polarisability is by Clausius and Mossotti's relation. A single permittivity is a mean over directions, and the single index and the reflectance follow from the mean electronic permittivity. The principal indices are listed lowest first, and the birefringence is their spread.", "Tensors have x along a and y in the plane of a and b, and a Born tensor is that of the atom at its site's listed position, with a row for each direction of the field. An element's sites are numbered in the structure's order.", "The structure's stability wasn't tested in HSE06.", "The remaining notes are on the crystal's structure and ground state.", "In our tests on oxides of divalent Mn or Ni, the gap in r²SCAN with a U was mostly too narrow, by up to 1.8 eV.", "r²SCAN+U can choose the wrong magnetic order, or give one to a crystal that really has none."], "caution": "Some of these results are doubtful; see the notes after them.", "structure": {"cell": {"a": 5.054, "c": 13.764}, "sites": [["Ni", "3a", 0, 0, 0], ["Ni", "3a", 0, 0, 0.4931], ["Pd", "3a", 0, 0, 0.6936], ["Ti", "3a", 0, 0, 0.2019], ["O", "9b", 0.0315, 0.6852, 0.2658], ["O", "9b", 0.037, 0.3549, 0.7672]], "relaxed_in": "r²SCAN+U (U = 2.4 eV on Ni and 1.4 eV on Ti)", "starting_structure": "a calculated one from the Alexandria database"}, "values": {"electronic_permittivity": 7.3, "refractive_index": 2.7, "principal_refractive_indices": [2.699, 2.699, 2.709], "birefringence": 0.01, "reflectance_below_the_gap": 0.211, "electronic_polarisability_Å3_per_formula_unit": 16.4, "electronic_permittivity_tensor": [[7.28, 0, 0], [0, 7.28, 0], [0, 0, 7.34]], "born_charges_e": [{"site": "Ni1", "mean": 2.06, "tensor": [[2.25, -0.13, 0], [0.13, 2.25, 0], [0, 0, 1.66]]}, {"site": "Ni2", "mean": 1.98, "tensor": [[1.85, 0.09, 0], [-0.09, 1.85, 0], [0, 0, 2.25]]}, {"site": "Pd", "mean": 3.8, "tensor": [[3.61, 0.45, 0], [-0.45, 3.61, 0], [0, 0, 4.17]]}, {"site": "Ti", "mean": 7.06, "tensor": [[7.01, -2.13, 0], [2.13, 7.01, 0], [0, 0, 7.17]]}, {"site": "O1", "mean": -2.73, "tensor": [[-3.33, 1.35, -1.28], [0.75, -2.25, 0.95], [-1.18, 1.4, -2.6]]}, {"site": "O2", "mean": -2.24, "tensor": [[-1.55, 0.14, 0.26], [-0.42, -2.69, -1.27], [0.1, -1.1, -2.48]]}]}, "ground_state": {"method": "r²SCAN+U", "program": "dft", "energy_above_hull_meV_per_atom": 53, "magnetic_order": "ferrimagnetic"}, "notes_on_the_results": {"notes": ["Where the gap without exact exchange is narrow or closed, as it is here, HSE06's electronic permittivity can be far off.", "The remaining notes are on the crystal's structure and ground state.", "Its opposed Ni moments are equal, as in an antiferromagnet, and it counts as ferrimagnetic only because no symmetry relates their sites."]}, "run_times": {"this_property": ["HSE06 single point (10 atoms, 98 k-points, spin-polarised): 30 s on 16 vCPUs (AMD EPYC).", "HSE06 DFPT permittivity and Born charges with their ground state (10 atoms, 98 k-points, further k-points of its own for the field's response, spin-polarised): 2.0 min on 32 vCPUs (AMD EPYC).", "Together these used 73 vCPU-minutes."]}}